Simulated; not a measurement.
{"formula": "C26H26Br2CuN6O2S2", "space_group": "P-1", "property": "orbital make-up of the electronic states", "method": {"name": "r²SCAN+rVV10, with Löwdin's projections of the states", "program": "our DFT code", "known_error": "In our tests on 61 crystals, our DFT code and VASP agreed within 0.05 eV on a centre and 1 point on a share nine times in ten, but another choice of orbitals often changes a share by 10 to 60% of itself, and typically moves a centre by 0.1 eV, or by 0.3 for an early metal's d and 0.7 for a metal's p."}, "notes": ["Our DFT code projects the states on free atoms' orbitals, made orthogonal by Löwdin's method, and our own script averages over energy, so counts and shares are approximate.", "A shell's centre is the mean energy of the middle 80% of its filled states, over all its element's atoms, and its marks are the means around their 10% and 90% points. Its count includes its share of the bonds, so a formally empty shell has one too.", "Energies are from the valence-band top, and states are counted down to −12 eV. A shell may have gaps between its marks, so its centre is a mean and needn't be a level. Weight in a distant band can pull a mark far out, and the centre too.", "The shares of the highest filled and the lowest empty state are means over any states that are degenerate with them. Those within 0.3 eV can differ, since a flatter band nearby can outweigh that state.", "The rest of the states lies in shells that aren't named, such as most elements' outer s, or in no orbital, as between the atoms. Most metals' empty p shells aren't projected on, so their neighbours' counts and shares take in part of that weight.", "These states are calculated without spin–orbit coupling, which would split Br 4p.", "The remaining notes are on the crystal's structure and ground state.", "r²SCAN binds monovalent Cu in oxides too weakly against divalent Cu and the metal, by about 0.1 eV for each Cu atom in our test against measurement. So it makes Cu₂O unstable against CuO and Cu, though the real one is stable. r²SCAN binds monovalent Cu in halides too weakly against divalent Cu and the metal, by 0.3 to 0.5 eV for each Cu atom in our tests against measurement. So it makes the real CuCl, CuBr and CuI unstable, and halides with less Cu too stable.", "Without a U, the gap in r²SCAN+rVV10 of a compound with moments on an open d shell can be several times too narrow.", "r²SCAN+rVV10 can choose the wrong magnetic order, or give one to a crystal that really has none."], "caution": "Some of these results are doubtful; see the notes after them.", "values": {"filled_shells": {"N 2p": {"electrons_per_atom": 3.4, "centre_eV": -6.02, "lower_mark_eV": -10.2, "upper_mark_eV": -1.7}, "H 1s": {"electrons_per_atom": 0.6, "centre_eV": -6.46, "lower_mark_eV": -10.2, "upper_mark_eV": -3.8}, "Cu 3d": {"electrons_per_atom": 9.3, "centre_eV": -2.74, "lower_mark_eV": -4.9, "upper_mark_eV": -1.2}, "C 2p": {"electrons_per_atom": 2.6, "centre_eV": -5.49, "lower_mark_eV": -9.5, "upper_mark_eV": -1.9}, "O 2p": {"electrons_per_atom": 4.7, "centre_eV": -4.98, "lower_mark_eV": -8.8, "upper_mark_eV": -2.1}, "S 3p": {"electrons_per_atom": 3.9, "centre_eV": -2.86, "lower_mark_eV": -6.5, "upper_mark_eV": -0.1}, "Br 4p": {"electrons_per_atom": 5.7, "centre_eV": -1.22, "lower_mark_eV": -2.1, "upper_mark_eV": -0.7}}, "shares_within_0.3_eV_of_the_valence_band_top_percent": {"S 3p": 57, "C 2p": 36, "H 1s": 3, "Br 4p": 2, "Cu 3d": 1, "the rest": 1}, "shares_within_0.3_eV_of_the_conduction_band_bottom_percent": {"Cu 3d": 61, "N 2p": 14, "O 2p": 12, "C 2p": 3, "Br 4p": 1, "H 1s": 1, "the rest": 9}, "shares_of_the_highest_filled_state_percent": {"S 3p": 60, "C 2p": 34, "H 1s": 3, "Br 4p": 1, "N 2p": 1, "the rest": 1}, "shares_of_the_lowest_empty_state_percent": {"Cu 3d": 61, "N 2p": 14, "O 2p": 12, "C 2p": 3, "H 1s": 1, "Br 4p": 1, "the rest": 9}, "other_spins_edge_below_the_valence_band_top_eV": 0.01, "other_spins_edge_above_the_conduction_band_bottom_eV": 1.44, "top_and_bottom_have_opposite_spins": true}, "structure": {"cell": {"a": 7.768, "b": 8.13, "c": 12.315, "alpha": 104.65, "beta": 92.53, "gamma": 117.33}, "sites": [["N", "2i", 0.0428, 0.8207, 0.0669], ["N", "2i", 0.2966, 0.8317, 0.9647], ["N", "2i", 0.3645, 0.8883, 0.7961], ["H", "2i", 0.0727, 0.1313, 0.3835], ["H", "2i", 0.1405, 0.4203, 0.7448], ["H", "2i", 0.1359, 0.4967, 0.2168], ["H", "2i", 0.1571, 0.6171, 0.4114], ["H", "2i", 0.1868, 0.2156, 0.8477], ["H", "2i", 0.1917, 0.9185, 0.3849], ["H", "2i", 0.2411, 0.377, 0.3935], ["H", "2i", 0.2368, 0.6021, 0.6048], ["H", "2i", 0.3128, 0.1987, 0.3477], ["H", "2i", 0.336, 0.6203, 0.0772], ["H", "2i", 0.4019, 0.2052, 0.7464], ["H", "2i", 0.4006, 0.7861, 0.9543], ["H", "2i", 0.4499, 0.8238, 0.8029], ["Cu", "1a", 0, 0, 0], ["C", "2i", 0.0434, 0.3674, 0.8029], ["C", "2i", 0.0709, 0.2528, 0.8596], ["C", "2i", 0.1086, 0.5891, 0.1766], ["C", "2i", 0.1839, 0.7725, 0.0446], ["C", "2i", 0.2093, 0.7454, 0.4849], ["C", "2i", 0.2226, 0.6586, 0.0994], ["C", "2i", 0.2287, 0.916, 0.4698], ["C", "2i", 0.2275, 0.2431, 0.4043], ["C", "2i", 0.2499, 0.8847, 0.8759], ["C", "2i", 0.2536, 0.7359, 0.5927], ["C", "2i", 0.2961, 0.0824, 0.5639], ["C", "2i", 0.3197, 0.9019, 0.6865], ["C", "2i", 0.344, 0.0753, 0.6731], ["O", "2i", 0.1141, 0.925, 0.8674], ["S", "2i", 0.3294, 0.3051, 0.5521], ["Br", "2i", 0.3923, 0.3181, 0.1194]], "relaxed_in": "r²SCAN+rVV10", "starting_structure": "a measured one from the Crystallography Open Database"}, "ground_state": {"method": "r²SCAN+rVV10", "program": "our DFT code", "energy_above_hull_meV_per_atom": 194, "magnetic_order": "ferromagnetic", "kind_of_order_is_decided_in_this_method": false}, "notes_on_the_results": {"notes": ["What a shell has below the lowest energy that is counted, as in the 2s bands of N, O and F, is left out, so its count can be short. That limit may run through a band here, so the marks and centres of N 2p and H 1s may depend on it.", "The remaining notes are on the crystal's structure and ground state.", "The magnetic order is undecided, since the lowest states are too close to rank with confidence. The spins lie 7.8 Å or more apart and hardly couple, so they would be paramagnetic at all but the lowest temperatures."]}, "run_times": {"this_property": ["Our DFT code, r²SCAN+rVV10 single point with density of states (65 atoms, 48 k-points, 320-point k-mesh for the density of states, spin-polarised): 11 min on 16 vCPUs (Intel Xeon)."]}}